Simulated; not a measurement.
{"formula": "MoGe2", "space_group": "I4/mmm", "property": "lattice thermal conductivity", "of": {"temperature_K": 300}, "method": {"name": "the phonons' Boltzmann equation with three-phonon, four-phonon and isotope scattering but none by electrons, and wave-like tunnelling between branches, on forces from r²SCAN", "program": "The DFT code, phono3py 4.13 and FourPhonon 1.3, with our own scripts for the force constants", "known_error": "In our test on six metals, against the lattice's part in published calculations that have the electrons' scattering, three came within 15% and three were about 2 to 4 times too high, and four carbides and nitrides that we checked for their high values were 4 to 9 times too high."}, "notes": ["The conductivity is a mean over directions, for the perfect lattice as it is at 0 K, whether or not that survives to this temperature.", "The force constants were fitted to the forces in 88 randomly displaced supercells, without the long-range forces of Born charges, which need a gap.", "In r²SCAN the crystal has no gap, or one of under 0.1 eV. Heat that electrons carry, which is most of a good metal's, is left out, and so is their scattering of phonons. In our test, InAs, InSb and black phosphorus, whose calculated gaps are under 0.1 eV, came within 13% of their measured conductivities. Cu, TiC and θ-TaN came within 15% of the lattice's part in published calculations that have that scattering, but W was 4 times as high. Al was about 2 to 3.5 times as high as published even without it. TiN, HfN, TaC and NbC, which were checked for their high values, were 4 to 9 times as high as published lattice parts.", "The strongest bonds set the cubic forces' share, which says little of a loosely held atom.", "The carriers' medians are weighted by the heat that each mode carries, and that of the free path needn't be the product of the other two. These medians follow whichever modes still carry the heat, so more scattering can raise them.", "Branches are counted from the lowest at each wavevector.", "The phonons' mesh has 6,498 wavevectors, and a listed mode's share of the heat is that of all its equivalent wavevectors together. The modes nearest Γ also stand for the longer waves that the mesh misses, so their shares, and those of the lowest frequencies, depend on the mesh.", "Tunnelling between branches is in the conductivity, and is left out of the shares of the heat and of the medians. Tunnelling isn't calculated again for any figure in grains, with one isotope or without four-phonon scattering.", "The grains' walls are taken to scatter every phonon.", "The heat capacity and the diffusivity too are the vibrations' alone.", "The supercells' electrons are smeared by 0.2 eV, which weakens any anomaly that comes from the Fermi surface.", "Wavevectors q are in the reciprocal axes of the conventional cell.", "The remaining notes are on the crystal's structure and ground state.", "A real form can lie above another if it is made at high pressure or temperature. DFT can also misrank two forms, as r²SCAN puts rutile above anatase, and hcp Co above bcc."], "structure": {"cell": {"a": 3.319, "c": 8.192}, "sites": [["Mo", "2a", 0, 0, 0], ["Ge", "4e", 0, 0, 0.3384]], "relaxed_in": "r²SCAN", "starting_structure": "a calculated one from the Materials Project"}, "values": {"conductivity_W_per_m_K": 21, "conductivity_by_axis_W_per_m_K": {"a": 23, "b": 23, "c": 18}, "isotopically_pure_conductivity_W_per_m_K": 32, "conductivity_in_100_nm_grains_W_per_m_K": 15, "lattice_thermal_diffusivity_mm2_per_s": 8.2, "isochoric_heat_capacity_MJ_per_m3_K": 2.57, "heat_carriers": {"median_free_path_nm": 24, "median_speed_km_per_s": 2.7, "median_lifetime_ps": 11, "percent_of_heat_capacity_that_carries_half_the_heat": 6.2}, "frequency_below_which_heat_is_carried_cm-1": {"50%": 143, "90%": 205}, "percent_of_heat_by_frequency_cm-1": {"0 to 25": 2, "25 to 50": 10, "50 to 75": 6, "75 to 100": 8, "100 to 125": 12, "125 to 150": 16, "150 to 175": 17, "175 to 200": 15, "200 to 225": 8, "over 225": 4}, "percent_of_heat_by_branch": {"1": 17, "2": 18, "3": 29, "4": 10, "5": 8, "6": 7, "7 to 9": 10}, "modes_that_carry_the_most_heat": [{"branch": 3, "at": "q = (1/19, 0, 0)", "equivalent_wavevectors": 4, "frequency_cm-1": 33, "speed_km_per_s": 6.1, "lifetime_ps": 100, "percent_of_heat": 2.1}, {"branch": 3, "at": "q = (1/19, 0, 1/9)", "equivalent_wavevectors": 8, "frequency_cm-1": 45, "speed_km_per_s": 6.4, "lifetime_ps": 39, "percent_of_heat": 1.4}, {"branch": 1, "at": "q = (1/19, 0, 0)", "equivalent_wavevectors": 4, "frequency_cm-1": 22, "speed_km_per_s": 4.2, "lifetime_ps": 80, "percent_of_heat": 0.8}, {"branch": 1, "at": "q = (1/19, 0, 1/9)", "equivalent_wavevectors": 8, "frequency_cm-1": 27, "speed_km_per_s": 3.9, "lifetime_ps": 53, "percent_of_heat": 0.7}, {"branch": 1, "at": "q = (1/19, 1/19, 1/9)", "equivalent_wavevectors": 8, "frequency_cm-1": 33, "speed_km_per_s": 3.8, "lifetime_ps": 57, "percent_of_heat": 0.7}, {"branch": 1, "at": "q = (1/19, 1/19, 0)", "equivalent_wavevectors": 4, "frequency_cm-1": 27, "speed_km_per_s": 3.6, "lifetime_ps": 110, "percent_of_heat": 0.6}, {"branch": 3, "at": "q = (4/19, 1/19, 1/9)", "equivalent_wavevectors": 16, "frequency_cm-1": 130, "speed_km_per_s": 4.9, "lifetime_ps": 22, "percent_of_heat": 0.6}, {"branch": 2, "at": "q = (1/19, 0, 0)", "equivalent_wavevectors": 4, "frequency_cm-1": 23, "speed_km_per_s": 4.3, "lifetime_ps": 62, "percent_of_heat": 0.6}], "heat_capacity_weighted_anharmonic_linewidth_percent_of_frequency": 0.36, "cubic_forces_at_classical_thermal_displacements_percent_of_harmonic": 13, "four_phonon_percent_of_heat_carrying_phonons_scattering": 14, "tunnelling_percent_of_conductivity": 1}, "ground_state": {"method": "r²SCAN", "program": "dft", "energy_above_hull_meV_per_atom": 47, "magnetic_order": "none"}, "notes_on_the_results": {"notes": ["The conductivity would be 19% higher without four-phonon scattering, and 4% lower in the relaxation-time approximation.", "Our own correction for the longest sound waves, which phono3py's mesh samples poorly, gives 4% of the conductivity.", "A separate calculation of its harmonic spectrum, by frozen waves, found no imaginary mode at its own wavevectors.", "The remaining notes are on the crystal's structure and ground state.", "The crystal lies 47 meV per atom above another structure of this formula, a measured one (COD 1528384) in space group Pnma."]}, "run_times": {"this_property": ["Drawing of randomly displaced supercells: 1 s on 4 vCPUs (AMD EPYC).", "r²SCAN single point, 92 runs: from 10 s (18 atoms, 72 k-points) to 43 s (30 atoms, 120 k-points) on 16 vCPUs, summing to 26 min.", "phono3py and FourPhonon, phonon Boltzmann transport with three-phonon scattering and randomly sampled four-phonon processes, after a fit of force constants to given forces (3 atoms, 6,498 three-phonon q-points): 6.0 min on 16 vCPUs (AMD EPYC).", "Together these used 8.6 vCPU-hours."]}}